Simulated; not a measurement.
{"formula": "AlVO4", "space_group": "P-1", "property": "point defect", "of": {"defect": "O vacancy", "site": ["O", "2i", 0.1553, 0.3684, 0.6741]}, "method": {"name": "HSE06 supercell at one k-point, with the atoms held where r²SCAN left them after a search in PBEsol, and corrected for its size", "program": "VASP 6.6.1, with our DFT code for the band gap and the permittivities, and pydefect 0.10.1 for the correction", "known_error": "Seven anion vacancies' levels were 0.5 eV from measured ones on average."}, "notes": ["In such a compound of V, HSE06's gap may be too wide as well as too narrow, and the levels' depths err with it.", "The remaining notes are on the crystal's structure and ground state.", "In our tests on thirteen oxides of pentavalent V, the gap in r²SCAN was from 13% narrower than the measured one to 30% wider, and more often wider."], "caution": "Some of these results are doubtful; see the notes after them.", "structure": {"cell": {"a": 6.523, "b": 7.744, "c": 9.12, "alpha": 96.21, "beta": 107.21, "gamma": 101.43}, "sites": [["Al", "2i", 0.0372, 0.1926, 0.4924], ["Al", "2i", 0.2509, 0.8003, 0.0918], ["Al", "2i", 0.4609, 0.383, 0.7101], ["V", "2i", 0.0029, 0.4963, 0.7552], ["V", "2i", 0.196, 0.1002, 0.8438], ["V", "2i", 0.4831, 0.1997, 0.3751], ["O", "2i", 0.0426, 0.2007, 0.9255], ["O", "2i", 0.0492, 0.0233, 0.6427], ["O", "2i", 0.0492, 0.349, 0.3522], ["O", "2i", 0.1553, 0.3684, 0.6741], ["O", "2i", 0.1594, 0.5976, 0.9319], ["O", "2i", 0.2486, 0.6353, 0.2365], ["O", "2i", 0.2529, 0.7972, 0.5326], ["O", "2i", 0.2577, 0.935, 0.9342], ["O", "2i", 0.3546, 0.2267, 0.5239], ["O", "2i", 0.3582, 0.0093, 0.246], ["O", "2i", 0.4562, 0.2427, 0.8612], ["O", "2i", 0.4778, 0.3818, 0.2852]], "relaxed_in": "r²SCAN", "starting_structure": "a calculated one from the Materials Project"}, "values": {"host_band_gap_eV": 4.72, "stable_charges": [2, 1, 0], "further_charges_may_be_stable": true, "transition_levels": [{"charges": "+2/+1", "above_valence_band_eV": 1.86, "below_conduction_band_eV": 2.86}, {"charges": "+1/0", "above_valence_band_eV": 3.76, "below_conduction_band_eV": 0.96}]}, "ground_state": {"method": "r²SCAN", "program": "our DFT code", "energy_above_hull_meV_per_atom": 0, "magnetic_order": "none"}, "notes_on_the_results": {"notes": ["Charges from +2 to −2 were calculated, in a supercell of 108 atoms whose images lie 10.7 Å apart. There, at one mean-value k-point, away from Γ, VASP relaxed 14 defect structures with PBEsol, and then, with r²SCAN, the best at each charge that the defect held. A relaxation stops, often at its first step in the second functional, once it is predicted to gain under 4 meV more in the first or 8 meV in the second, and that gain is counted. One that runs out of steps may have up to 50 meV left. The size correction (after Kumagai and Oba) uses a static permittivity of 7.8 to 9.4 by axis. Of three sites it is on the one that is lowest at a charge of +2, by 0.06 and 0.77 eV in PBEsol. Its other charges were started only there, and on another site its levels may differ. Of the twelve sites that O has, only three were calculated.", "VASP then ran HSE06 on three of the defect's structures and on the perfect cell, with the atoms held. Those are the states that were stable in r²SCAN or might become so, and the hybrid hasn't tested any other charge. The valence-band top is the perfect cell's highest level, moved by r²SCAN's step from its k-point to the true top, and the gap of 4.7 eV is HSE06's by our DFT code.", "As the Fermi level rises through the gap, the defect's charge seems to go from +2 to +1, then 0. (+2/+1) lies 1.86 eV above the valence-band top and 2.86 eV below the conduction-band bottom. (+1/0) lies 3.76 eV above the valence-band top and 0.96 eV below the conduction-band bottom. No negative state was found to be stable in the gap.", "Counting from the valence-band top, the study from r²SCAN's energies, in the same gap, has (+2/+1) at 2.10 eV; (+1/0) at 3.54 eV.", "At a charge of +2, its nearest V (at first 1.78 Å away) moves about 0.05 Å outwards, and its 2 nearest Al (at first 1.89 Å away) move about 0.25 Å outwards. At a charge of +1, with one unpaired electron and 84% of the atoms' spin on one V, its nearest V (at first 1.78 Å away) moves by under 0.05 Å on average, and its 2 nearest Al (at first 1.89 Å away) move about 0.2 Å outwards. At a charge of 0, its nearest V (at first 1.78 Å away) moves about 0.1 Å inwards, and its 2 nearest Al (at first 1.89 Å away) move by under 0.05 Å on average.", "The study in r²SCAN has these doubts, which the hybrid hasn't tested. A separate search, for the crystal's neutral vacancies, which our DFT code relaxed from a learned potential's guesses, found this defect lower, with a formation energy at the valence-band top of 2.21 eV at a charge of 0, though perhaps on another site. So a stable charge or a level may be missing or wrong here."]}, "run_times": {"this_property": ["Our DFT code, r²SCAN single point (36 atoms, 24 k-points): 8 s on 16 vCPUs (AMD EPYC).", "Our DFT code, HSE06 single point with band energies (36 atoms, 12 k-points, bands at 4 k-points): 3.2 min on 16 vCPUs (AMD EPYC).", "Our DFT code, r²SCAN single point with band energies (36 atoms, 60 k-points, bands at 4 k-points): 13 s on 16 vCPUs (AMD EPYC).", "Our DFT code, r²SCAN DFPT Γ-point phonons, permittivity and Born charges with their ground state (36 atoms, 24 k-points, further k-points of its own for the field's response): 1.7 min on 16 vCPUs (AMD EPYC).", "pydefect, finite-size charge corrections, 15 runs: 2 to 3 s each on 4 vCPUs (AMD EPYC), summing to 38 s.", "Its runs, timed or not, include those on the perfect crystal, and the semilocal search for the defect's structures."]}}